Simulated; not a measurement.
{"formula": "La4Mg", "space_group": "R-3m", "property": "plasma frequency and Fermi velocity", "method": {"name": "r²SCAN", "program": "The DFT code and BoltzTraP2 26.3.1", "known_error": "In our tests on 28 metals, its plasma frequencies missed the measured ones by 13% in the median and were mostly too high, most of all in the magnets Fe and FeSn, at 1.7 and 2.6 times the measured."}, "notes": ["BoltzTraP2 interpolated the bands from 366 irreducible k-points. The sums over the Fermi surface are at 300 K, without spin–orbit coupling. The plasma frequency is Drude's, unscreened. All electrons are taken to have one mean free path λ, which isn't calculated. Correlations that make electrons heavier are left out."], "caution": "The crystal's structure or ground state is in some doubt; see the notes after the results.", "values": {"plasma_frequency_eV": 3.14, "rms_fermi_velocity_1e5_m_per_s": 2.92, "resistivity_times_mean_free_path_1e-16_ohm_m2": 16.3, "lowest_plasma_frequency_eV": 3.06, "highest_plasma_frequency_eV": 3.3, "resistivity_times_mean_free_path_along_best_axis_1e-16_ohm_m2": 15.8, "resistivity_times_mean_free_path_along_worst_axis_1e-16_ohm_m2": 16.6}, "structure": {"cell": {"a": 5.773, "c": 18.236}, "sites": [["La", "6c", 0, 0, 0.1832], ["La", "6c", 0, 0, 0.3945], ["Mg", "3a", 0, 0, 0]], "relaxed_in": "r²SCAN", "starting_structure": "a calculated one from the Alexandria database"}, "ground_state": {"method": "r²SCAN", "program": "dft", "energy_above_hull_meV_per_atom": 56, "magnetic_order": "none"}, "notes_on_the_results": {"notes": ["The plasma frequency is 3.06 eV in the ab plane and 3.30 along c, with a root mean square of 3.14. On their own k-mesh, these sums have 1.55 states per eV and atom at the Fermi level.", "The resistivity times λ is 16.6 × 10⁻¹⁶ Ω m² in the ab plane and 15.8 along c, with a harmonic mean of 16.3.", "The remaining notes are on the crystal's structure and ground state.", "The crystal lies 56 meV per atom above another structure of this formula, one from the Materials Project in space group I4/mmm."]}, "run_times": {"this_property": ["r²SCAN single point with band energies, 2 runs (5 atoms, 245 k-points): 20 s (bands at 55 k-points) and 34 s (bands at 165 k-points) on 4 vCPUs (Intel Xeon).", "r²SCAN single point with band energies, 3 runs (5 atoms, 245 k-points): from 8 s (bands at 366 k-points) to 15 s (bands at 320 k-points) on 16 vCPUs (Intel Xeon), summing to 33 s.", "BoltzTraP2, band interpolation and Boltzmann transport, 3 runs (5 atoms, 5 bands): from 4 s (55 irreducible k-points) to 5 s (366 irreducible k-points) on 4 vCPUs (AMD EPYC), summing to 14 s.", "Together these used 13 vCPU-minutes."]}}